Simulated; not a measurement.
{"formula": "Li2PtP2", "space_group": "P4/mbm", "property": "optical response and colour of a metal", "method": {"name": "r²SCAN", "program": "dft", "known_error": "In our tests on 21 metals, its reflectance near 633 nm missed the measured one by 4 percentage points in the median, but by 19 to 28 in copper, TiN and AuAl₂, and in an earlier test by 38 in VN."}, "notes": ["The spectrum is that of independent particles, without local fields or spin–orbit coupling. The free electrons' damping isn't calculated, but taken as 0.1 eV. The transitions between bands are smeared by 0.1 eV, and their lifetimes, which would smooth peaks and dips, are left out.", "A reflectance is a flat surface's at normal incidence, and the colour is that of its mirror reflection in daylight. They and ε are means over polarisations. The film is free-standing and has that mean ε, and the sunlight is AM1.5G. The sphere is far smaller than the wavelength, and a value for a range is a mean over photon energy.", "The lowest plasmon is taken as the first energy at which ε₁ rises through zero with an ε₂ under 2, or under 5 if that zero is sharp. The strongest peak of energy loss can lie far higher. Over 8 eV ε₁ often grazes zero, so the plasmon can be many eV wide, and another zero could have counted. Its energy hasn't been tested against measurement."], "structure": {"cell": {"a": 5.974, "c": 4.186}, "sites": [["Li", "4g", 0.1771, 0.6771, 0], ["Pt", "2b", 0, 0, 0.5], ["P", "4h", 0.3696, 0.8696, 0.5]], "relaxed_in": "r²SCAN", "starting_structure": "a calculated one from the Alexandria database"}, "values": {"unscreened_plasma_energy_of_free_electrons_eV": 3.82, "least_unscreened_plasma_energy_over_polarisations_eV": 2.7, "polarisation_of_plasmon_and_onset": "across c", "lowest_plasmon_eV": 18.69, "interband_onset_eV": null, "reflectance_percent": {"450 nm": 30, "550 nm": 26, "633 nm": 22, "650 nm": 22}, "permittivity_at_633_nm": {"ε1": 6.8, "ε2": 2.7}, "interband_ε2": {"0.5 eV": 9.7, "0.75 eV": 4.1, "1 eV": 3.5, "1.25 eV": 2.9, "1.5 eV": 2.5, "2 eV": 2.6, "3 eV": 5.4, "5 eV": 9.6}, "colour_CIELAB": {"L*": 58, "a*": -3, "b*": -7, "C*": 7}, "sunlight_absorbed_by_an_opaque_piece_percent": 67, "daylight_through_a_10_nm_film_percent": 64, "width_of_hyperbolic_range_eV": 0.0, "absorption_of_a_small_sphere_in_water_um2_per_um3": {"400 to 700 nm": 6.1, "700 to 1350 nm": 12}, "mean_interband_ε2_from_800_to_2500_nm": 4.0}, "ground_state": {"method": "r²SCAN", "program": "dft", "energy_above_hull_meV_per_atom": 58, "magnetic_order": "none"}, "notes_on_the_results": {"notes": ["The free electrons' plasma energy is 3.82 eV (4.3 across c and 2.7 along c). The plasmon is given for light polarised across c, where the crystal conducts best. That polarisation's ε₁ first rises through zero at 1.30 eV, but with an ε₂ of 4.5 that is too damped to count as a plasmon. With such a loss a zero counts only if its width is under a fifth of its energy, and this one's width is 0.50 eV. The lowest zero that is sharp, or has little loss, is the plasmon at 18.69 eV.", "Up to 8 eV, the mean ε₂ of the transitions between bands has a local peak of 20 at 4.3 eV. For light polarised across c, the ε₂ of the transitions between bands is already over 1 at 0.3 eV, the lowest energy that is looked at, so no onset is given. A clear window, in which it stays under 1 just above the plasmon, is looked for only where the plasmon lies under 5 eV.", "At 633 nm, depending on the polarisation, it reflects 24% across c and 19% along c, a contrast of 6 points by the unrounded values.", "Between 0.5 and 5 eV, a small sphere of it in water absorbs with its most prominent peak at 1.16 eV, where its cross-section for each volume is 19 μm² per μm³ and ε is −2.9 + 5.2i for the polarisation that absorbs most. By 5 eV that cross-section has risen further, to 45. The sphere's plasmon needs ε₁ near −3.5 and a small ε₂.", "From 4.36 eV to 8 eV, the highest that is looked at, ε₁ is negative for one polarisation and positive for another, and that is the widest of several such stretches. But to count as hyperbolic it has to be larger in size than ε₂ in both, and no such range is 0.05 eV wide. Within that stretch it comes nearest at 4.92 eV, where ε is −5.4 + 11i across c and 5.1 + 8.5i along c.", "The remaining notes are on the crystal's structure and ground state.", "The crystal lies 58 meV per atom above another structure of this formula, one from our own calculations in space group P2_1/c."]}, "run_times": {"this_property": ["r²SCAN single point with independent-particle optics (10 atoms, 384 k-points, 96-point k-mesh for the optics, 92 bands, k·p interpolation between the k-points): 53 s on 4 vCPUs (Intel Xeon)."]}}